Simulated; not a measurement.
{"formula": "K3InPu2S6", "space_group": "C2/m", "property": "band gap", "method": {"name": "HSE06, without phonons or spin–orbit coupling", "program": "dft", "known_error": "We have no test on such magnets, and in our tests on four magnetic dioxides of actinides HSE06 missed the measured gap by 0.3 eV on average."}, "notes": ["Whether the gap is direct is judged in the zone of the magnetic cell, which is 4 times as large as the crystal's primitive cell and folds its bands.", "Spin–orbit coupling, which is left out, splits a partly filled f shell, and may change this gap markedly.", "The remaining notes are on the crystal's structure and ground state.", "A partly filled 5f shell has several states in r²SCAN, and a calculation can end in one that is up to 0.1 eV per atom above the lowest, with another gap and another ranking of the magnetic orders.", "r²SCAN puts the filled 5f levels of plutonium too high and the empty ones too low, so the real gap may be much wider than r²SCAN's.", "r²SCAN+rVV10 can choose the wrong magnetic order, or give one to a crystal that really has none."], "caution": "The crystal's structure or ground state is in some doubt; see the notes after the results.", "values": {"band_gap_eV": 2.23, "gap_type": "indirect, but nearly direct", "least_direct_gap_eV": 2.24, "band_gap_with_spin_orbit_eV": null}, "structure": {"cell": {"a": 7.032, "b": 12.188, "c": 7.625, "beta": 107.97}, "sites": [["K", "2a", 0, 0, 0], ["K", "4g", 0, 0.3321, 0], ["In", "2d", 0, 0.5, 0.5], ["Pu", "4h", 0, 0.1664, 0.5], ["S", "4i", 0.2473, 0, 0.7043], ["S", "8j", 0.2281, 0.3396, 0.7039]], "relaxed_in": "r²SCAN+rVV10", "starting_structure": "a calculated one from the Alexandria database"}, "ground_state": {"method": "r²SCAN+rVV10", "program": "dft", "energy_above_hull_meV_per_atom": 34, "band_gap_eV": 0.89, "band_gap_with_spin_orbit_eV": 0.65, "magnetic_order": "antiferromagnetic"}, "notes_on_the_results": {"notes": ["HSE06 with spin–orbit coupling isn't set up here for magnets. The change that the coupling makes in r²SCAN+rVV10 would leave a gap of 2.00 eV, but what it does to this partly filled shell there needn't hold in HSE06.", "The remaining notes are on the crystal's structure and ground state.", "The ground state's moments on plutonium are the spins alone, without the orbital moments that spin–orbit coupling brings. The real moments on plutonium, and their order, may be quite different, or they may vanish.", "In its magnetic order, a distortion shifts atoms by up to 0.02 Å, which is averaged out in the structure that is given.", "The ground state's band edges weren't searched for again with spin–orbit coupling, so its gap with that may be too wide."]}, "run_times": {"this_property": ["HSE06 single point with band energies, 2 runs (48 atoms, 4 k-points, bands at 8 k-points, spin-polarised): 40 to 53 min each on 32 vCPUs (AMD EPYC).", "PBEsol+U single point, 2 runs (48 atoms, 4 k-points, spin-polarised): 26 s to 12 min each on 16 vCPUs (Intel Xeon).", "PBEsol+U search for the lowest filling of the orbitals (48 atoms, 4 k-points, spin-polarised, light settings): 14 min on 16 vCPUs (Intel Xeon).", "Together these used 57 vCPU-hours."]}}